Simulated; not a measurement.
{"formula": "La2ZrTe5", "space_group": "Pnma", "property": "relaxed structure and formation energy", "method": {"name": "r²SCAN+rVV10", "program": "dft"}, "notes": ["A learned potential took the relaxation's first steps, and DFT finished it. No distortion of lower symmetry was looked for, except any that an order of spins or orbitals brings, so the crystal may be unstable against one.", "The values with spin–orbit coupling rest on a further run, with no atom moved. All the others leave it out.", "The hull is built from a list of measured and predicted phases of these elements, in the same method. Most of those were relaxed by a learned potential and then loosely by DFT, which in a few left the potential's cell as it was.", "In our tests the cohesive energies of 22 transition metals missed by 0.4 eV per atom on average, and a compound carries its elements' errors in proportion.", "A label such as Te1 counts that element's sites, in the structure's order.", "Our list of phases has no other structure of this formula, so none was compared.", "Without spin–orbit coupling, a narrow gap in r²SCAN+rVV10 of a compound of Sb, Te, Hg or Tl can be too wide as well as too narrow.", "With spin–orbit coupling a gap in r²SCAN+rVV10 is usually too narrow, so it needn't be nearer the real one than the gap without."], "caution": "Some of these results are doubtful; see the notes after them.", "values": {"formation_energy_eV_per_atom": -1.581, "energy_above_hull_meV_per_atom": 0, "cohesive_energy_eV_per_atom": 4.95, "band_gap_eV": 0.59, "gap_is_direct": true, "least_direct_gap_eV": 0.59, "density_g_per_cm3": 6.79, "volume_Å3_per_atom": 30.79, "magnetic_order": "none", "formation_energy_with_spin_orbit_eV_per_atom": -1.574, "band_gap_with_spin_orbit_eV": 0.42, "least_direct_gap_with_spin_orbit_eV": 0.42, "dimensions_of_bonding": 3, "is_polar": false, "nearest_neighbours_Å": {"Zr–Te": 2.9, "La–Te": 3.25}, "neighbours": {"La": "9 Te (8 at 3.25 to 3.41 and 1 at 4.05 Å)", "Zr": "7 Te at 2.90 to 3.06 Å", "Te1": "1 Zr at 2.93 Å and 4 La at 3.29 Å", "Te2": "1 Zr at 3.00 Å and 4 La (2 at 3.32 and 2 at 3.41 Å)", "Te3": "1 Zr at 3.05 Å and 4 La (2 at 3.25 and 2 at 3.30 Å)", "Te4": "2 Zr at 2.90 and 3.06 Å (106° apart) and 3 La (1 at 3.38, 1 at 3.39 and 1 at 4.05 Å)"}, "lowest_mixture_of_other_formulas": [{"formula": "La2Te3", "space_group": "Pnma", "share_of_atoms": 0.625, "formation_energy_eV_per_atom": -1.885, "structure_is_by_analogy": true}, {"formula": "ZrTe2", "space_group": "P-3m1", "share_of_atoms": 0.375, "formation_energy_eV_per_atom": -1.057, "structure_is_from": "the Materials Project"}], "energy_above_that_mixture_meV_per_atom": -7}, "structure": {"cell": {"a": 12.995, "b": 9.121, "c": 8.312}, "sites": [["La", "8d", 0.1748, 0.0032, 0.0485], ["Zr", "4c", 0.4916, 0.25, 0.0789], ["Te", "4c", 0.2096, 0.25, 0.3327], ["Te", "4c", 0.3134, 0.25, 0.8494], ["Te", "4c", 0.4941, 0.25, 0.4462], ["Te", "8d", 0.0788, 0.0388, 0.6727]], "relaxed_in": "r²SCAN+rVV10", "before_relaxation": {"source": "a guess, made by putting other elements into another crystal's structure, and relaxing or resizing it with learned potentials", "space_group": "Pnma", "cell": {"a": 12.989, "b": 9.258, "c": 8.291}, "sites": [["La", "8d", 0.1687, 0.0024, 0.0688], ["Zr", "4c", 0.49, 0.25, 0.0753], ["Te", "4c", 0.2085, 0.25, 0.3518], ["Te", "4c", 0.3034, 0.25, 0.8631], ["Te", "4c", 0.4922, 0.25, 0.4399], ["Te", "8d", 0.0666, 0.0389, 0.6833]]}}, "notes_on_the_results": {"notes": ["With a gap as narrow as this crystal's, r²SCAN+rVV10 can put the wrong valley lowest, as it does in Ge.", "Through its 9 Te, La shares faces with 5 La and 1 Zr, edges with 4 Zr, and corners with 8 La and 1 Zr. Through its 7 Te, Zr shares faces with 2 La, edges with 8 La and 2 Zr, and corners with 2 La.", "The formation energy is relative to double hcp La, ω-Zr (lower in r²SCAN+rVV10 than its usual form) and trigonal Te.", "The relaxed crystal is itself among the listed phases, one built by analogy with a form of La₂ZrSe₅.", "No moments survive from a start with parallel spins.", "The band gap is direct, at Γ.", "Its band edges weren't searched for again with spin–orbit coupling, so its gap with that may be too wide."], "on_the_method": {"known_error": "On compounds with a large volume per atom in our tests, it missed measured formation enthalpies by 0.06 eV per atom and volumes by 1.7% on average. Its competing phases and elements may have used any of our builds. Put on one zero, their energies agreed within 0.13 meV per atom in nine of ten, but about one magnetic run in fifty ended in another state."}}, "run_times": {"relaxation_and_ground_state": ["The learned potential PET-MAD, first guess at the structure, which DFT may not use (32 atoms): 12 s on 4 vCPUs (Intel Xeon).", "r²SCAN+rVV10 single point, 4 runs (32 atoms): from 13 s (18 k-points) to 44 s (64 k-points) on 16 vCPUs (AMD EPYC), summing to 95 s.", "r²SCAN+rVV10 relaxation (32 atoms, 24 k-points, 7 steps): 33 s on 16 vCPUs (AMD EPYC).", "r²SCAN+rVV10 single point with band energies, 2 runs (32 atoms, 24 k-points): 16 s (bands at 4 k-points) and 48 s (bands at 57 k-points) on 16 vCPUs (AMD EPYC).", "r²SCAN+rVV10+SOC single point with band energies (32 atoms, 18 k-points, bands at 11 k-points): 73 s on 16 vCPUs (AMD EPYC).", "Together these used 71 vCPU-minutes."]}}